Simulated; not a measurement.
{"film": "organosilicate glass (SiCOH) with two methyl groups to three Si", "gas": "NH₃", "bond": "Si–CH₃", "reaction": "Si–CH₃ + NH₃ → Si–NH₂ + CH₄", "method": "Plane-wave PAW DFT in VASP 6.6.1, at Γ, in fixed periodic cells with one molecule and no spin. The learned potential PET-MAD, with D3(BJ), proposed paths from each bond's roomiest sides, chose the bonds that DFT repeats, and chose the optimiser's steps. r²SCAN+rVV10 converged every minimum and saddle on its own forces at 400 eV, and relaxed down both sides of each saddle. Vibrations, and the energies that an outcome or a doubt quotes, are also at those settings. The other energies are single points at those structures, at 600 eV and with harder PAW datasets for most non-metals, in r²SCAN+rVV10, r²SCAN, rev-vdW-DF2 and PBE0-D3(BJ), of which the last three may prefer other structures. The top and the products were also tried as a triplet and with opposed spins, in r²SCAN+rVV10.", "cells": "The film is modelled by 5 periodic cells, with no surface, which were chosen from 12 for a low energy and a wide gap. Each was built from chosen groups, with no dangling bond, by Wooten, Winer and Weaire's bond switching on our own rough springs, at a chosen 1.45 g/cm³, so its chemistry is assumed, and a deposited film has more defects. The learned potential PET-MAD-S 1.6 then relaxed each, with or without a brief anneal, and kept whichever of 50 or more local disturbances lowered it, and r²SCAN+rVV10 relaxed it to zero stress. This record uses 3 of them, with their atoms relaxed again in VASP.", "atoms_in_a_cell": {"Si": 27, "C": 18, "O": 45, "H": 54}, "check_against_measurements": "These reactions missed our check against the literature, which is thin, and covers only H₂O and H₂ at Si–O, Ge–O, Si–Si and Si–N. With zero-point energies, r²SCAN+rVV10's lowest energies of reaction were 0.5 to 1.6 eV under four measured enthalpies, in silica, a sodium silicate and amorphous silicon, with one sign right. That mean error of 1.1 eV, or 530% of their size, misses both our first mark of 35% and the looser 0.3 eV that replaced it. Looking afterwards, we found each measured value between our lowest and typical ones, so these quickly made cells' most strained bonds are probably weaker than those that such measurements see. Only two of three measured orders were right, as H₂ came out harder to free from silicon than from its nitride. Two barriers met their mark of 25% on average, which says little: H₂'s release from silicon was 36% too high, and SiO₂'s typical barrier for H₂O matched a value that a model only extrapolates from the growth of cracks.", "known_errors": "In 14 such reactions of small molecules, all four functionals put the top too low against CCSD(T), by 0.16 to 0.23 eV on average (12 to 18%). So their agreement doesn't bound the error, and a rate may be 10³ to 10⁴ times too high at 25 °C, though tunnelling would raise the true one. Their energies of reaction were 0.03 to 0.05 eV off (4 to 8%). At 26 bonds in films, none of them a sulphide or selenide, our second DFT code agreed in r²SCAN+rVV10 to about 0.01 eV (1 to 2%). So did a 2×2×2 mesh, but for In₂O₃ and silicon's Si–Si, where it was 0.05 to 0.08 eV higher (3 to 13%). The search can miss the molecule's lowest pose near a bond, which leaves a barrier too low. The rest is by the learned potential. In a cell twice as wide, tops moved by 0.05 eV on average (3%) and products by 0.08 eV (13%), mostly down. The choice of random bonds leaves a typical value unsure by about 0.2 eV (11% of a top, and 27% of an energy of reaction), and a lowest value depends on these cells' few most strained bonds. In eight cases of silicon's compounds with no metal, a search with twice the effort moved no lowest or median top or energy of reaction by over 0.07 eV (7% of their mean size).", "definitions": "The molecule H–Y splits across one of the film's bonds M–X, to give M–Y and X–H. Here M is Si, X is C, and Y is the molecule's N. Energies over the free gas include the strain of making room in a cell of fixed volume, which a surface would spare, and which can outweigh the bonds' own energies in a dense film or for a large molecule. The molecule reacts alone, inside the film. A second molecule, a surface, a charge or a radical can lower the barrier greatly. Other reactions, as where H goes to an atom that isn't bonded to M, weren't searched, and may be easier or end lower. These products too may lie lower once they have moved further apart. The top is the path's highest saddle, and the barrier counts from the lowest minimum found before it, which is usually the intact molecule near the bond or bound to M. Its way through the film to that minimum isn't included, and may be the slower step. The potential also proposed other forms of the molecule and of the products near the path's two ends, and the ways between those and the path weren't followed. The energy of reaction is that of the products' lowest form found, with the molecule that leaves taken to the gas. Where the film relaxed lower once the gas was taken away, energies count from that. Rates are for one bond, by harmonic transition-state theory, with no tunnelling or back reaction. Only the molecule, M, X and X's own H vibrate, none more softly than 60 cm⁻¹. A prefactor goes with the barrier as given, and so holds the zero-point term. The rate at 1 bar is the rate once there times the chance that a molecule is there, in equilibrium with an ideal gas, and free energies have each gas at 1 bar. The film needn't last at these temperatures.", "search": "The cells have 54 such bonds. The potential searched 24 at random, and 24 more whose tops or products were their cell's lowest in a quicker look at the rest. At the random ones it found a saddle at 24. Those counts aren't DFT's.", "summary_eV": {"the lowest top over the free gas": {"r²SCAN+rVV10": 1.76, "r²SCAN": 1.98, "rev-vdW-DF2": 1.7, "PBE0-D3(BJ)": 1.85}, "the barrier at the bond with the lowest top": {"r²SCAN+rVV10": 1.47, "r²SCAN": 1.47, "rev-vdW-DF2": 1.36, "PBE0-D3(BJ)": 1.54}, "the lowest energy of reaction": {"r²SCAN+rVV10": -0.81, "r²SCAN": -0.85, "rev-vdW-DF2": -0.76, "PBE0-D3(BJ)": -0.75}, "a typical top over the free gas": {"r²SCAN+rVV10": 2.24, "r²SCAN": 2.46, "rev-vdW-DF2": 2.24, "PBE0-D3(BJ)": 2.33, "note": "It's over 3 bonds."}, "a typical barrier": {"r²SCAN+rVV10": 2.55, "r²SCAN": 2.56, "rev-vdW-DF2": 2.46, "PBE0-D3(BJ)": 2.58, "note": "It's over 3 bonds."}, "a typical energy of reaction": {"r²SCAN+rVV10": -0.74, "r²SCAN": -0.77, "rev-vdW-DF2": -0.67, "PBE0-D3(BJ)": -0.67, "note": "It's over 3 bonds."}}, "methods_agree_on": {"the sign of the lowest energy of reaction": true, "the sign of a typical energy of reaction": true, "the order of the bonds' tops": true, "the order of their energies of reaction": true}, "bonds": [{"cell": 1, "atoms_M_and_X": [11, 40], "chosen_for": "a low top", "outcome": "The path has one saddle. The barrier counts from another minimum of the molecule's, which lies 0.25 eV under the path's start.", "over_the_free_gas_and_the_bare_film_eV": {"before the top": {"r²SCAN+rVV10": 0.31, "r²SCAN": 0.53, "rev-vdW-DF2": 0.41, "PBE0-D3(BJ)": 0.35}, "top": {"r²SCAN+rVV10": 1.8, "r²SCAN": 2.01, "rev-vdW-DF2": 1.77, "PBE0-D3(BJ)": 1.87}, "products": {"r²SCAN+rVV10": -0.72, "r²SCAN": -0.76, "rev-vdW-DF2": -0.67, "PBE0-D3(BJ)": -0.66}}, "barrier_eV": {"r²SCAN+rVV10": 1.49, "r²SCAN": 1.48, "rev-vdW-DF2": 1.37, "PBE0-D3(BJ)": 1.52}, "r²SCAN+rVV10": {"zero-point_energies_to_add_eV": {"before the top": 0.13, "top": -0.06, "products": -0.01}, "top's_imaginary_wavenumber_with_the_rest_of_the_film_held_per_cm": 1215, "bare_film": {"M's_neighbours_Å": "O 1.63, O 1.63, O 1.63, C 1.83", "X's_neighbours_Å": "H 1.09, H 1.09, H 1.09, Si 1.83", "angles_at_X_from_M_degrees": [110, 110, 113], "distances_Å": {"M–X": 1.83}, "Bader_charges": {"M": 3.16, "X": -0.77}, "gap_at_Γ_eV": {"r²SCAN+rVV10": 6.13, "PBE0-D3(BJ)": 7.91}}, "before the top": {"distances_Å": {"M–X": 1.88, "M–Y": 2.1, "Y–H": 1.02, "X–H": 2.62}, "Bader_charges": {"M": 3.15, "X": -0.63, "Y": -1.28, "H": 0.42}, "Y's_neighbours_Å": "H 1.02, H 1.02, H 1.02, Si 2.10", "gap_at_Γ_eV": {"r²SCAN+rVV10": 5.3, "PBE0-D3(BJ)": 7.09}}, "top": {"distances_Å": {"M–X": 2.36, "M–Y": 1.83, "Y–H": 1.19, "X–H": 1.55}, "Bader_charges": {"M": 3.19, "X": -0.45, "Y": -1.51, "H": 0.46}, "gap_at_Γ_eV": {"r²SCAN+rVV10": 3.96, "PBE0-D3(BJ)": 5.59}}, "products": {"distances_Å": {"M–Y": 1.7}, "Bader_charges": {"M": 3.23, "Y": -1.65}, "Y's_neighbours_Å": "H 1.01, H 1.02, Si 1.70", "gap_at_Γ_eV": {"r²SCAN+rVV10": 5.08, "PBE0-D3(BJ)": 6.9}}, "atoms_about_M_at_the_top_Å": "Si(M) 0.00 0.00 0.00; O -0.73 1.12 -0.93; O 0.39 0.24 1.56; O 1.52 0.08 -0.71; N(Y) -0.34 -1.74 -0.44; H(H) -1.35 -1.41 0.10; C(X) -2.19 -0.34 0.82; H -0.34 -1.94 -1.44; H 0.25 -2.45 0.01; H -2.15 0.68 1.23; H -3.05 -0.35 0.13; H -2.45 -1.00 1.67; H -2.69 -0.75 -2.00; H -0.90 -1.80 3.06", "rates": {"25 °C": {"log10_prefactor_per_s": 16.0, "log10_rate_once_there_per_s": -9.3, "log10_rate_at_1_bar_per_s": -24.0, "its_range_over_the_methods": [-27.6, -23.5], "free_energy_of_reaction_eV": -0.7}, "400 °C": {"log10_prefactor_per_s": 14.4, "log10_rate_once_there_per_s": 3.2, "log10_rate_at_1_bar_per_s": -7.5, "its_range_over_the_methods": [-9.1, -7.4], "free_energy_of_reaction_eV": -0.66}, "900 °C": {"log10_prefactor_per_s": 13.9, "log10_rate_once_there_per_s": 7.5, "log10_rate_at_1_bar_per_s": -1.7, "its_range_over_the_methods": [-2.6, -1.6], "free_energy_of_reaction_eV": -0.61}}}}, {"cell": 2, "atoms_M_and_X": [3, 41], "chosen_for": "being typical", "outcome": "The path has one saddle. The barrier counts from another minimum of the molecule's, which lies 0.27 eV under the path's start.", "over_the_free_gas_and_the_bare_film_eV": {"before the top": {"r²SCAN+rVV10": -0.3, "r²SCAN": -0.07, "rev-vdW-DF2": -0.19, "PBE0-D3(BJ)": -0.24}, "top": {"r²SCAN+rVV10": 2.25, "r²SCAN": 2.47, "rev-vdW-DF2": 2.25, "PBE0-D3(BJ)": 2.34}, "products": {"r²SCAN+rVV10": -0.79, "r²SCAN": -0.81, "rev-vdW-DF2": -0.73, "PBE0-D3(BJ)": -0.73}}, "barrier_eV": {"r²SCAN+rVV10": 2.55, "r²SCAN": 2.55, "rev-vdW-DF2": 2.44, "PBE0-D3(BJ)": 2.58}, "r²SCAN+rVV10": {"zero-point_energies_to_add_eV": {"before the top": 0.08, "top": -0.05, "products": 0.0}, "top's_imaginary_wavenumber_with_the_rest_of_the_film_held_per_cm": 1191, "bare_film": {"M's_neighbours_Å": "O 1.63, O 1.64, O 1.64, C 1.83", "X's_neighbours_Å": "H 1.09, H 1.09, H 1.10, Si 1.83", "angles_at_X_from_M_degrees": [108, 111, 113], "distances_Å": {"M–X": 1.83}, "Bader_charges": {"M": 3.15, "X": -0.78}, "gap_at_Γ_eV": {"r²SCAN+rVV10": 6.23, "PBE0-D3(BJ)": 7.97}}, "before the top": {"distances_Å": {"M–X": 1.83, "M–Y": 3.36, "Y–H": 1.02, "X–H": 3.59}, "Bader_charges": {"M": 3.15, "X": -0.8, "Y": -1.19, "H": 0.39}, "Y's_neighbours_Å": "H 1.02, H 1.02, H 1.02", "gap_at_Γ_eV": {"r²SCAN+rVV10": 5.06, "PBE0-D3(BJ)": 6.86}}, "top": {"distances_Å": {"M–X": 2.22, "M–Y": 1.86, "Y–H": 1.38, "X–H": 1.31}, "Bader_charges": {"M": 3.18, "X": -0.57, "Y": -1.52, "H": 0.36}, "gap_at_Γ_eV": {"r²SCAN+rVV10": 5.07, "PBE0-D3(BJ)": 6.74}}, "products": {"distances_Å": {"M–Y": 1.69}, "Bader_charges": {"M": 3.23, "Y": -1.65}, "Y's_neighbours_Å": "H 1.01, H 1.01, Si 1.69", "gap_at_Γ_eV": {"r²SCAN+rVV10": 5.32, "PBE0-D3(BJ)": 7.1}}, "atoms_about_M_at_the_top_Å": "Si(M) 0.00 0.00 0.00; O 1.56 0.04 -0.55; O -1.05 -1.28 -0.14; O -0.67 0.89 -1.29; H(H) -0.34 0.53 1.72; N(Y) 0.52 -0.56 1.69; C(X) -0.92 1.60 1.23; H 0.34 -1.54 1.88; H 1.48 -0.34 1.96; H -0.37 2.38 0.72; H -1.94 1.52 0.85; H -0.96 1.91 2.29; H 2.91 1.19 1.62", "rates": {"25 °C": {"log10_prefactor_per_s": 14.2, "log10_rate_once_there_per_s": -28.9, "log10_rate_at_1_bar_per_s": -31.9, "its_range_over_the_methods": [-35.7, -31.9], "free_energy_of_reaction_eV": -0.76}, "400 °C": {"log10_prefactor_per_s": 13.0, "log10_rate_once_there_per_s": -6.2, "log10_rate_at_1_bar_per_s": -11.2, "its_range_over_the_methods": [-12.9, -11.2], "free_energy_of_reaction_eV": -0.72}, "900 °C": {"log10_prefactor_per_s": 12.6, "log10_rate_once_there_per_s": 1.6, "log10_rate_at_1_bar_per_s": -3.9, "its_range_over_the_methods": [-4.9, -3.9], "free_energy_of_reaction_eV": -0.66}}}}, {"cell": 2, "atoms_M_and_X": [7, 39], "chosen_for": "being typical", "outcome": "The path has one saddle.", "over_the_free_gas_and_the_bare_film_eV": {"before the top": {"r²SCAN+rVV10": -0.32, "r²SCAN": -0.11, "rev-vdW-DF2": -0.27, "PBE0-D3(BJ)": -0.26}, "top": {"r²SCAN+rVV10": 2.25, "r²SCAN": 2.45, "rev-vdW-DF2": 2.23, "PBE0-D3(BJ)": 2.3}, "products": {"r²SCAN+rVV10": -0.71, "r²SCAN": -0.74, "rev-vdW-DF2": -0.65, "PBE0-D3(BJ)": -0.64}}, "barrier_eV": {"r²SCAN+rVV10": 2.56, "r²SCAN": 2.56, "rev-vdW-DF2": 2.5, "PBE0-D3(BJ)": 2.57}, "r²SCAN+rVV10": {"zero-point_energies_to_add_eV": {"before the top": 0.07, "top": -0.06, "products": -0.01}, "top's_imaginary_wavenumber_with_the_rest_of_the_film_held_per_cm": 1162, "bare_film": {"M's_neighbours_Å": "O 1.62, O 1.64, O 1.64, C 1.84", "X's_neighbours_Å": "H 1.09, H 1.09, H 1.10, Si 1.84", "angles_at_X_from_M_degrees": [109, 111, 113], "distances_Å": {"M–X": 1.84}, "Bader_charges": {"M": 3.15, "X": -0.75}, "gap_at_Γ_eV": {"r²SCAN+rVV10": 6.23, "PBE0-D3(BJ)": 7.97}}, "before the top": {"distances_Å": {"M–X": 1.83, "M–Y": 3.63, "Y–H": 1.02, "X–H": 3.25}, "Bader_charges": {"M": 3.15, "X": -0.78, "Y": -1.2, "H": 0.42}, "Y's_neighbours_Å": "H 1.02, H 1.02, H 1.02", "gap_at_Γ_eV": {"r²SCAN+rVV10": 5.08, "PBE0-D3(BJ)": 6.91}}, "top": {"distances_Å": {"M–X": 2.23, "M–Y": 1.87, "Y–H": 1.39, "X–H": 1.31}, "Bader_charges": {"M": 3.19, "X": -0.51, "Y": -1.49, "H": 0.36}, "gap_at_Γ_eV": {"r²SCAN+rVV10": 5.08, "PBE0-D3(BJ)": 6.78}}, "products": {"distances_Å": {"M–Y": 1.69}, "Bader_charges": {"M": 3.23, "Y": -1.62}, "Y's_neighbours_Å": "H 1.01, H 1.01, Si 1.69", "gap_at_Γ_eV": {"r²SCAN+rVV10": 5.44, "PBE0-D3(BJ)": 7.23}}, "atoms_about_M_at_the_top_Å": "Si(M) 0.00 0.00 0.00; O -0.71 -1.12 0.96; O 1.63 0.17 -0.08; O -0.34 1.32 0.99; H(H) -0.69 0.05 -1.70; N(Y) -0.04 -1.15 -1.48; C(X) -1.17 1.24 -1.43; H 0.87 -1.36 -1.89; H -0.57 -2.01 -1.36; H -0.53 2.11 -1.32; H -2.05 1.35 -0.81; H -1.50 1.21 -2.49; H -2.96 -1.20 -1.40; H -2.78 -1.11 -3.16; H -0.58 3.38 -2.96; H -3.60 2.01 -2.06", "rates": {"25 °C": {"log10_prefactor_per_s": 14.0, "log10_rate_once_there_per_s": -29.3, "log10_rate_at_1_bar_per_s": -31.6, "its_range_over_the_methods": [-35.0, -31.3], "free_energy_of_reaction_eV": -0.7}, "400 °C": {"log10_prefactor_per_s": 12.7, "log10_rate_once_there_per_s": -6.4, "log10_rate_at_1_bar_per_s": -10.9, "its_range_over_the_methods": [-12.5, -10.8], "free_energy_of_reaction_eV": -0.66}, "900 °C": {"log10_prefactor_per_s": 12.4, "log10_rate_once_there_per_s": 1.3, "log10_rate_at_1_bar_per_s": -3.6, "its_range_over_the_methods": [-4.5, -3.6], "free_energy_of_reaction_eV": -0.62}}}}, {"cell": 2, "atoms_M_and_X": [9, 29], "chosen_for": "a low top", "outcome": "The path has one saddle. The barrier counts from another minimum of the molecule's, which lies 0.02 eV under the path's start.", "over_the_free_gas_and_the_bare_film_eV": {"before the top": {"r²SCAN+rVV10": 0.3, "r²SCAN": 0.51, "rev-vdW-DF2": 0.34, "PBE0-D3(BJ)": 0.31}, "top": {"r²SCAN+rVV10": 1.76, "r²SCAN": 1.98, "rev-vdW-DF2": 1.7, "PBE0-D3(BJ)": 1.85}, "products": {"r²SCAN+rVV10": -0.74, "r²SCAN": -0.78, "rev-vdW-DF2": -0.69, "PBE0-D3(BJ)": -0.67}}, "barrier_eV": {"r²SCAN+rVV10": 1.47, "r²SCAN": 1.47, "rev-vdW-DF2": 1.36, "PBE0-D3(BJ)": 1.54}, "r²SCAN+rVV10": {"zero-point_energies_to_add_eV": {"before the top": 0.14, "top": -0.05, "products": -0.01}, "top's_imaginary_wavenumber_with_the_rest_of_the_film_held_per_cm": 1295, "bare_film": {"M's_neighbours_Å": "O 1.63, O 1.63, O 1.64, C 1.83", "X's_neighbours_Å": "H 1.09, H 1.09, H 1.09, Si 1.83", "angles_at_X_from_M_degrees": [110, 110, 112], "distances_Å": {"M–X": 1.83}, "Bader_charges": {"M": 3.15, "X": -0.79}, "gap_at_Γ_eV": {"r²SCAN+rVV10": 6.23, "PBE0-D3(BJ)": 7.97}}, "before the top": {"distances_Å": {"M–X": 1.88, "M–Y": 2.16, "Y–H": 1.02, "X–H": 2.68}, "Bader_charges": {"M": 3.13, "X": -0.67, "Y": -1.31, "H": 0.47}, "Y's_neighbours_Å": "H 1.02, H 1.02, H 1.02, Si 2.16", "gap_at_Γ_eV": {"r²SCAN+rVV10": 5.25, "PBE0-D3(BJ)": 7.01}}, "top": {"distances_Å": {"M–X": 2.29, "M–Y": 1.83, "Y–H": 1.22, "X–H": 1.49}, "Bader_charges": {"M": 3.19, "X": -0.51, "Y": -1.5, "H": 0.45}, "gap_at_Γ_eV": {"r²SCAN+rVV10": 4.29, "PBE0-D3(BJ)": 5.89}}, "products": {"distances_Å": {"M–Y": 1.68}, "Bader_charges": {"M": 3.23, "Y": -1.66}, "Y's_neighbours_Å": "H 1.01, H 1.01, Si 1.68", "gap_at_Γ_eV": {"r²SCAN+rVV10": 5.05, "PBE0-D3(BJ)": 6.83}}, "atoms_about_M_at_the_top_Å": "Si(M) 0.00 0.00 0.00; O 0.69 0.19 1.46; O -1.03 -1.26 -0.20; O -1.09 1.29 0.10; N(Y) 0.74 0.56 -1.57; H(H) 1.27 -0.50 -1.33; C(X) 1.66 -1.54 -0.33; H 0.09 0.75 -2.34; H 1.43 1.31 -1.52; H 1.24 -2.12 0.49; H 2.66 -1.23 -0.03; H 1.75 -2.25 -1.17; H 2.37 0.04 -3.62; H 2.93 -1.64 -3.51; H 4.30 -2.77 -0.96", "rates": {"25 °C": {"log10_prefactor_per_s": 16.1, "log10_rate_once_there_per_s": -8.7, "log10_rate_at_1_bar_per_s": -23.7, "its_range_over_the_methods": [-27.4, -22.7], "free_energy_of_reaction_eV": -0.72}, "400 °C": {"log10_prefactor_per_s": 14.6, "log10_rate_once_there_per_s": 3.6, "log10_rate_at_1_bar_per_s": -7.6, "its_range_over_the_methods": [-9.2, -7.1], "free_energy_of_reaction_eV": -0.69}, "900 °C": {"log10_prefactor_per_s": 14.2, "log10_rate_once_there_per_s": 7.9, "log10_rate_at_1_bar_per_s": -1.8, "its_range_over_the_methods": [-2.8, -1.6], "free_energy_of_reaction_eV": -0.65}}}}, {"cell": 3, "atoms_M_and_X": [4, 34], "chosen_for": "being typical", "outcome": "The path has one saddle.", "over_the_free_gas_and_the_bare_film_eV": {"before the top": {"r²SCAN+rVV10": -0.3, "r²SCAN": -0.09, "rev-vdW-DF2": -0.2, "PBE0-D3(BJ)": -0.26}, "top": {"r²SCAN+rVV10": 2.23, "r²SCAN": 2.46, "rev-vdW-DF2": 2.23, "PBE0-D3(BJ)": 2.33}, "products": {"r²SCAN+rVV10": -0.72, "r²SCAN": -0.75, "rev-vdW-DF2": -0.63, "PBE0-D3(BJ)": -0.66}}, "barrier_eV": {"r²SCAN+rVV10": 2.53, "r²SCAN": 2.56, "rev-vdW-DF2": 2.43, "PBE0-D3(BJ)": 2.59}, "r²SCAN+rVV10": {"zero-point_energies_to_add_eV": {"before the top": 0.06, "top": -0.04, "products": 0.0}, "top's_imaginary_wavenumber_with_the_rest_of_the_film_held_per_cm": 1175, "bare_film": {"M's_neighbours_Å": "O 1.61, O 1.62, O 1.63, C 1.84", "X's_neighbours_Å": "H 1.09, H 1.10, H 1.10, Si 1.84", "angles_at_X_from_M_degrees": [109, 110, 113], "distances_Å": {"M–X": 1.84}, "Bader_charges": {"M": 3.16, "X": -0.8}, "gap_at_Γ_eV": {"r²SCAN+rVV10": 6.12, "PBE0-D3(BJ)": 7.88}}, "before the top": {"distances_Å": {"M–X": 1.83, "M–Y": 3.82, "Y–H": 1.02, "X–H": 3.79}, "Bader_charges": {"M": 3.15, "X": -0.83, "Y": -1.18, "H": 0.39}, "Y's_neighbours_Å": "H 1.02, H 1.02, H 1.02", "gap_at_Γ_eV": {"r²SCAN+rVV10": 5.16, "PBE0-D3(BJ)": 7.0}}, "top": {"distances_Å": {"M–X": 2.23, "M–Y": 1.87, "Y–H": 1.38, "X–H": 1.3}, "Bader_charges": {"M": 3.19, "X": -0.58, "Y": -1.51, "H": 0.37}, "gap_at_Γ_eV": {"r²SCAN+rVV10": 4.92, "PBE0-D3(BJ)": 6.62}}, "products": {"distances_Å": {"M–Y": 1.69}, "Bader_charges": {"M": 3.24, "Y": -1.65}, "Y's_neighbours_Å": "H 1.01, H 1.01, Si 1.69", "gap_at_Γ_eV": {"r²SCAN+rVV10": 5.27, "PBE0-D3(BJ)": 7.08}}, "atoms_about_M_at_the_top_Å": "Si(M) 0.00 0.00 0.00; O -1.63 -0.17 0.02; O 0.70 1.49 0.17; O 0.26 -0.42 1.60; H(H) 0.91 -0.95 -1.28; N(Y) 0.20 0.09 -1.85; C(X) 1.10 -1.90 -0.41; H 0.52 0.97 -2.24; H 0.29 -2.49 0.02; H -0.55 -0.30 -2.43; H 1.96 -1.85 0.25; H 1.39 -2.46 -1.32; H -0.81 2.70 -1.48; H -1.25 2.14 -3.11", "rates": {"25 °C": {"log10_prefactor_per_s": 13.3, "log10_rate_once_there_per_s": -29.4, "log10_rate_at_1_bar_per_s": -32.1, "its_range_over_the_methods": [-36.0, -32.0], "free_energy_of_reaction_eV": -0.69}, "400 °C": {"log10_prefactor_per_s": 12.2, "log10_rate_once_there_per_s": -6.8, "log10_rate_at_1_bar_per_s": -11.5, "its_range_over_the_methods": [-13.2, -11.5], "free_energy_of_reaction_eV": -0.65}, "900 °C": {"log10_prefactor_per_s": 11.8, "log10_rate_once_there_per_s": 1.0, "log10_rate_at_1_bar_per_s": -4.2, "its_range_over_the_methods": [-5.2, -4.2], "free_energy_of_reaction_eV": -0.59}}}}, {"cell": 3, "atoms_M_and_X": [15, 35], "chosen_for": "low products", "outcome": "The path has one saddle. The barrier counts from another minimum of the molecule's, which lies 0.28 eV under the path's start.", "over_the_free_gas_and_the_bare_film_eV": {"before the top": {"r²SCAN+rVV10": -0.27, "r²SCAN": -0.05, "rev-vdW-DF2": -0.2, "PBE0-D3(BJ)": -0.21}, "top": {"r²SCAN+rVV10": 1.91, "r²SCAN": 2.15, "rev-vdW-DF2": 1.94, "PBE0-D3(BJ)": 2.0}, "products": {"r²SCAN+rVV10": -0.81, "r²SCAN": -0.85, "rev-vdW-DF2": -0.76, "PBE0-D3(BJ)": -0.75}}, "barrier_eV": {"r²SCAN+rVV10": 2.18, "r²SCAN": 2.2, "rev-vdW-DF2": 2.14, "PBE0-D3(BJ)": 2.21}, "r²SCAN+rVV10": {"zero-point_energies_to_add_eV": {"before the top": 0.07, "top": -0.03, "products": -0.01}, "top's_imaginary_wavenumber_with_the_rest_of_the_film_held_per_cm": 1346, "bare_film": {"M's_neighbours_Å": "O 1.63, O 1.63, O 1.64, C 1.83", "X's_neighbours_Å": "H 1.09, H 1.09, H 1.10, Si 1.83", "angles_at_X_from_M_degrees": [110, 111, 113], "distances_Å": {"M–X": 1.83}, "Bader_charges": {"M": 3.15, "X": -0.8}, "gap_at_Γ_eV": {"r²SCAN+rVV10": 6.12, "PBE0-D3(BJ)": 7.88}}, "before the top": {"distances_Å": {"M–X": 1.83, "M–Y": 4.44, "Y–H": 1.02, "X–H": 4.75}, "Bader_charges": {"M": 3.15, "X": -0.78, "Y": -1.19, "H": 0.41}, "Y's_neighbours_Å": "H 1.02, H 1.02, H 1.02", "gap_at_Γ_eV": {"r²SCAN+rVV10": 5.18, "PBE0-D3(BJ)": 7.03}}, "top": {"distances_Å": {"M–X": 2.27, "M–Y": 1.82, "Y–H": 1.24, "X–H": 1.47}, "Bader_charges": {"M": 3.18, "X": -0.55, "Y": -1.52, "H": 0.44}, "gap_at_Γ_eV": {"r²SCAN+rVV10": 4.43, "PBE0-D3(BJ)": 6.05}}, "products": {"distances_Å": {"M–Y": 1.68}, "Bader_charges": {"M": 3.23, "Y": -1.68}, "Y's_neighbours_Å": "H 1.01, H 1.01, Si 1.68", "gap_at_Γ_eV": {"r²SCAN+rVV10": 5.01, "PBE0-D3(BJ)": 6.82}}, "atoms_about_M_at_the_top_Å": "Si(M) 0.00 0.00 0.00; O 0.07 1.40 0.84; O -0.95 -1.21 0.56; O -1.07 0.46 -1.24; N(Y) 1.46 -0.02 -1.08; H(H) 1.86 -0.37 0.04; C(X) 1.54 -1.05 1.30; H 1.64 0.84 -1.60; H 1.58 -0.80 -1.74; H 0.99 -0.86 2.23; H 1.47 -2.12 1.08; Si -2.66 0.24 -1.33; H 2.59 -0.85 1.55; H 3.69 1.04 -0.37; O 2.17 -1.65 -3.45", "rates": {"25 °C": {"log10_prefactor_per_s": 13.3, "log10_rate_once_there_per_s": -23.5, "log10_rate_at_1_bar_per_s": -26.7, "its_range_over_the_methods": [-30.8, -26.7], "free_energy_of_reaction_eV": -0.79}, "400 °C": {"log10_prefactor_per_s": 12.1, "log10_rate_once_there_per_s": -4.1, "log10_rate_at_1_bar_per_s": -9.1, "its_range_over_the_methods": [-10.9, -9.1], "free_energy_of_reaction_eV": -0.75}, "900 °C": {"log10_prefactor_per_s": 11.8, "log10_rate_once_there_per_s": 2.4, "log10_rate_at_1_bar_per_s": -2.9, "its_range_over_the_methods": [-3.9, -2.9], "free_energy_of_reaction_eV": -0.7}}}}], "run_times": ["r²SCAN+rVV10 relaxation of the film alone, in VASP, 3 runs (144 atoms): 359 to 637 s each on 16 vCPUs (AMD EPYC, Intel Xeon).", "a search for the reaction's paths with the learned potential PET-MAD and D3(BJ), 3 runs (148 atoms): 3,938 to 4,943 s each on 8 vCPUs (Intel Xeon).", "r²SCAN+rVV10 search for the saddle and its two sides, in VASP, with the learned potential PET-MAD choosing the steps, 6 runs (148 atoms): 2,534 to 3,621 s each on 16 vCPUs (AMD EPYC, Intel Xeon).", "r²SCAN+rVV10 relaxation of the products, in VASP, with the learned potential PET-MAD choosing the steps, 12 runs (143 atoms): 230 to 478 s each on 16 vCPUs (AMD EPYC, Intel Xeon).", "single points in r²SCAN+rVV10, then rev-vdW-DF2, then r²SCAN, then PBE0-D3(BJ), in VASP, 23 runs (4 to 148 atoms): 165 to 2,053 s each on 16 vCPUs (AMD EPYC, Intel Xeon).", "r²SCAN+rVV10 vibrations of the reacting atoms, by finite differences, in VASP, 24 runs (143 to 148 atoms): 873 to 2,955 s each on 16 vCPUs (AMD EPYC, Intel Xeon).", "r²SCAN+rVV10 single points with no spin, opposed spins and as a triplet, in VASP, 12 runs (143 to 148 atoms): 416 to 2,991 s each on 16 vCPUs (AMD EPYC, Intel Xeon).", "r²SCAN+rVV10 relaxation of the film once the gas is taken out, in VASP, with the learned potential PET-MAD choosing the steps, 6 runs (144 atoms): 395 to 921 s each on 16 vCPUs (AMD EPYC, Intel Xeon).", "r²SCAN+rVV10 relaxation and vibrations of the free gas, in VASP, 2 runs (4 to 5 atoms): 632 to 650 s each on 16 vCPUs (Intel Xeon)."]}